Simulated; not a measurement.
{"title": "Selective deposition: binding and first reactions of Hf(OtBu)₄ [tetrakis(tert-butoxo)hafnium] on bare Pt(111)", "notation": "A star marks what is bound to the surface. OtBu is tert-butoxo.", "series": [{"series": "Selective deposition: Hf(OtBu)₄ [tetrakis(tert-butoxo)hafnium] on each surface", "what_changes": "the surface"}, {"series": "Selective deposition: each precursor on bare Pt(111)", "what_changes": "the precursor"}], "method": {"slab": "The slab was cut from the bulk crystal, with 4 atomic layers. The lowest 2 are held at the bulk's places. Its pattern was then repeated in a wider cell. For this record DFT relaxed all but the 50 held atoms of the slab's 100 (Pt₁₀₀), in a periodic cell of 13.88 by 13.88 Å at 120° (1.67 nm²) that is 30 Å high.", "dft": "Plane-wave PAW DFT, with a cutoff of 570 eV (around which the plane waves fade out), a 3×3 mesh of k-points shifted from Γ by 0.5 and 0.5 of a step, Gaussian smearing of 0.2 eV and a dipole correction. Each gas is one molecule in a box, at the same cutoff. Structures were converged on r²SCAN+rVV10's own forces, to 0.03 eV/Å unless a doubt says otherwise, by our optimiser, in which a learned potential only chooses the next point. Each energy is then a single point with a search for lower electronic states, magnetic ones included. The values in optB88-vdW, rev-vdW-DF2 and RPBE are such single points on r²SCAN+rVV10's structures, and not those methods' own minima or saddles. RPBE has no dispersion term, so can put a state that dispersion binds, as it does a large adsorbed molecule, far too high.", "search_for_poses": "Poses of the whole molecule were proposed by the learned potential PET-MAD-S 1.6.0 and another learned potential, from 240 starts and by brief heating. DFT relaxed 6 of the lowest. The bound state is the lowest that stayed whole, of those and of the reactions' own starts, and a lower one may exist.", "search_for_reactions": "The sorts of reaction were chosen by rule, from the molecule's groups and the face's sites. Each was searched with the potential PET-MAD (PET-MAD-S 1.6, learned from r²SCAN without spin), with D3(BJ) added, from many docked starts at a few sites of each kind and from the lowest poses, by climbing from half-made bonds and by driving them. DFT followed the likeliest paths of the likeliest sorts, going by their tops and by how firmly their products are held. A product is its own path's, and a lower one may lie at another site. A saddle has a negative curvature in DFT, and was followed down on both sides. No barrier was searched for between the gas, the bound state and a path's own start. A lower path, or another reaction altogether, may exist.", "warnings": "The optimiser's points go through the program's interface for dynamics, which can warn of a trajectory's energy whenever the search jumps to an unrelated structure. A real change of electronic state at a given structure shows against its single point, and is then listed as a doubt.", "states": "All of these are r²SCAN+rVV10's, unless a key names another method. An atom's number is its place in the cell, and a bonded neighbour is any atom within about 1.3 times the sum of the covalent radii, which at a saddle can be a mere contact. Energies count from the surface before the step, with any arriving gas far away. An imaginary wavenumber is from DFT's curvature along a direction that the optimiser's model gave, so its size is a lower limit. Atoms' moments are Hirshfeld's. Where a molecule has no bound empty level, its LUMO is a state of its box. A d band's centre is taken from 10 eV below the Fermi level to 5 eV above. The dipole is the whole cell's, and is positive where its positive end is on top. Lists of vibrations hold the other atoms still, and so can give a smaller imaginary one. Positions are those of the molecule and the atoms that hold it, with the vacuum along +z."}, "known_errors": ["This method's transition states missed our check against measurements: r²SCAN+rVV10 put 18 of 19, mostly of small molecules on silicon and metals, lower against the gas than experiments do, and was off by 0.38 eV on average (76% of their mean size, or 3.7 decades in a rate at 250 °C), and rev-vdW-DF2 by 0.30 eV (59%). A second check judged r²SCAN+rVV10's mean errors by pass marks that we fixed beforehand. Its measurements are mostly of small molecules, and its desorptions mostly of weakly bound ones, near 200 K. The 55 free-energy barriers to desorption from metals were 22% off, mostly too high, which passes, but is no better than guessing one value for all (rev-vdW-DF2 was 30% off, mostly too low, and misses). Without Au and Ag r²SCAN+rVV10's error is 32%, which would miss. The 31 on bare oxides and graphite were 18% off, which passes (rev-vdW-DF2 was 29% off, and misses). The 20 prefactors of desorption were 1.5 decades off, mostly too high, which only just passes, but is no better than guessing one value for all. The 16 free-energy barriers to a first reaction on metals were 26% off, mostly too low, which misses (rev-vdW-DF2 was 26% off, mostly too low, and misses). The 14 free-energy barriers to a layer's decomposition on metals were 51% off, mostly too high, which misses, and is no better than guessing one value for all (rev-vdW-DF2 was 50% off, and misses). The worst was four times too high, in a perfect layer that left its fragments no free site, and 3 more layers gave no value. The 10 chances that a precursor reacts at a collision were 4.2 decades off, too high in 8, which misses, and is no better than guessing one value for all (rev-vdW-DF2 was 4.0 decades off, too high in 8, and misses). About half of those references are our estimates from the dose that saturates a face, whereas the calculation is for its best site. The 12 chances that H₂ or CH₄ reacts at a collision with a metal were 1.6 decades off, too high in 12, which passes (rev-vdW-DF2 was 1.0 decades off, too high in 10, and passes). The 43 full layers' densities were 27% off, which misses. On metals the outcome was right for 42 of 43 molecules that react on heating, and 18 of 27 that leave whole, which misses. Another 5 of its slowest cases hadn't ended. No rate was checked for a precursor of Mo, Ru or Hf, on a native oxide, or for any precursor on a layer.", "In r²SCAN+rVV10, 39 bound states moved by 0.02 eV on average (1% of the binding), and by 0.2 eV at most. The tops of 34 fastest reactions moved by 0.11 eV (11% of the barrier): four were lower by 0.1 to 0.5 eV, and three were higher, the worst by 0.8 and 1.2 eV. Once a slower reaction's top fell by 0.5 eV, which made it the fastest. Both searches share their potentials and their rules for sites, so they can miss the same path.", "Outside the rates, energies are electronic ones, extrapolated to no smearing, with no zero-point, thermal or entropy terms and no spin–orbit coupling. They hold for this slab and coverage, and the slab's size wasn't varied for this case.", "The face is one ideal slab, without steps, defects or impurities other than any that its description names, and it carries one such molecule in each cell.", "These are calculated steps on ideal slabs, and no forecast of whether or where a film grows, even where the methods agree. A rule that we built on such steps called 22 of 50 published cases of selective deposition rightly (44%), where always saying “no selectivity” gets 25."], "doubts": ["Some of these results are doubtful; see the notes after them."], "binding": {"value": {"quantity": "adsorption energy, which is negative where it binds. With its sign turned it's the barrier to desorption, if none lies in the way of adsorption", "eV": {"r²SCAN+rVV10": -2.79, "optB88-vdW": -2.3, "rev-vdW-DF2": -1.93, "RPBE": 2.24}, "agreement": "The slab's 3 methods with dispersion agree on the sign, and span 0.86 eV, or 31% of r²SCAN+rVV10's value. RPBE, without dispersion, has the opposite sign to r²SCAN+rVV10."}, "relaxed_poses_above_the_lowest_in_r²SCAN+rVV10_eV": "0.00, 0.00, 0.00, 1.16, 1.19, 1.19. These are the relaxations' own energies, before any search for a lower magnetic state.", "held_by": "4 bonds between its Hf and the face's Pt and 2 bonds between its O and the face's Pt", "shortest_distances_Å": {"its Hf to the face's Pt": 2.85, "its O to the face's Pt": 2.13}, "its_most_stretched_bond": "Hf–O, by 13%", "states": {"the surface alone": {"bonded_neighbours_Å": {"Pt88": "9 Pt at 2.78 to 2.79", "Pt93": "9 Pt at 2.78 to 2.79"}, "bader_charges_e": {"Pt88": -0.05, "Pt93": -0.05}, "moments_muB": {"cell": 14.01, "Pt88": 0.11, "Pt93": 0.11}, "work_function_eV": 5.81, "d_band_centres_from_the_fermi_level_eV": {"Pt88": -2.42, "Pt93": -2.42}, "cell's_moment_by_method_muB": {"r²SCAN+rVV10": 14.0, "rev-vdW-DF2": 0.0, "optB88-vdW": 0.0, "RPBE": 0.0}, "dipole_e_Å": 0.0}, "the free molecule": {"bonded_neighbours_Å": {"Hf101": "O148 1.92, O106 1.92, O134 1.92, O120 1.92"}, "bader_charges_e": {"Hf101": 2.64}, "homo_lumo_gap_eV": {"r²SCAN+rVV10": 5.78}}, "the bound molecule": {"bonded_neighbours_Å": {"Pt88": "9 Pt at 2.75 to 2.84, Hf101 2.85", "Pt93": "9 Pt at 2.75 to 2.84, Hf101 2.86", "Hf101": "O134 1.92, O106 1.92, O148 2.16, O120 2.16, Pt88 2.85, Pt93 2.86, Pt92 3.37, Pt89 3.37"}, "bader_charges_e": {"Pt88": -0.27, "Pt93": -0.27, "Hf101": 2.57, "sum over the atoms from the gas": 0.34}, "work_function_eV": 4.55, "dipole_e_Å": 1.17}}, "vibrations": {"method": "r²SCAN+rVV10, harmonic, with imaginary wavenumbers written as negative", "moving_atoms": "C16H36HfO4", "zero_point_energy_less_the_reactants_eV": -0.07, "wavenumbers_per_cm": [3146, 3145, 3136, 3136, 3136, 3136, 3122, 3122, 3108, 3107, 3106, 3105, 3101, 3101, 3100, 3099, 3074, 3074, 3068, 3068, 3059, 3058, 3053, 3053, 3041, 3040, 3022, 3022, 2983, 2982, 2979, 2978, 2786, 2779, 2774, 2767, 1500, 1497, 1497, 1493, 1484, 1483, 1481, 1477, 1477, 1476, 1465, 1463, 1462, 1461, 1456, 1456, 1449, 1449, 1434, 1433, 1427, 1425, 1409, 1408, 1400, 1399, 1389, 1387, 1372, 1372, 1368, 1368, 1354, 1352, 1342, 1341, 1246, 1245, 1243, 1241, 1236, 1233, 1228, 1227, 1189, 1179, 1152, 1151, 1037, 1037, 1037, 1036, 1036, 1036, 1018, 1009, 1009, 986, 950, 950, 929, 928, 910, 910, 910, 910, 909, 909, 897, 897, 863, 855, 794, 792, 764, 759, 565, 556, 526, 525, 482, 478, 477, 469, 468, 467, 454, 450, 410, 402, 370, 369, 363, 362, 354, 352, 303, 296, 287, 278, 268, 264, 263, 262, 260, 257, 249, 237, 219, 216, 211, 207, 202, 183, 165, 156, 155, 152, 142, 137, 122, 115, 92, 91, 89, 84, 74, 73, 58, 57, 55, 54, 36, 31, 26]}, "positions_Å": "Pt88 1.36 13.63 12.85; Pt89 2.78 16.03 12.96; Pt92 2.78 11.23 12.95; Pt93 4.20 13.63 12.85; Hf101 2.78 13.62 15.32; C102 -0.07 13.63 18.46; C103 -0.13 13.62 16.93; C104 -0.85 14.87 16.43; C105 -0.85 12.37 16.44; O106 1.20 13.62 16.42; H107 -1.07 13.62 18.88; H108 0.46 12.74 18.82; H109 0.46 14.51 18.82; H110 -0.42 15.77 16.87; H111 -1.91 14.84 16.70; H112 -0.78 14.94 15.34; H113 -0.78 12.30 15.35; H114 -1.91 12.41 16.71; H115 -0.42 11.48 16.88; C116 2.78 16.30 17.41; C117 2.78 16.89 16.00; C118 4.03 17.73 15.82; C119 1.53 17.74 15.82; O120 2.78 15.77 15.07; H121 3.66 15.68 17.57; H122 2.78 17.10 18.14; H123 1.90 15.68 17.57; H124 4.14 18.44 16.64; H125 4.92 17.11 15.75; H126 3.96 18.34 14.89; H127 1.60 18.34 14.89; H128 0.64 17.12 15.76; H129 1.43 18.45 16.64; C130 6.41 14.87 16.43; C131 5.69 13.62 16.93; C132 6.41 12.37 16.43; C133 5.62 13.62 18.45; O134 4.36 13.62 16.41; H135 7.47 14.83 16.70; H136 6.34 14.93 15.34; H137 5.98 15.77 16.87; H138 6.34 12.30 15.34; H139 5.97 11.47 16.87; H140 7.46 12.40 16.70; H141 6.63 13.62 18.88; H142 5.10 14.51 18.82; H143 5.09 12.74 18.82; C144 1.53 9.51 15.81; C145 2.78 10.36 15.99; C146 4.03 9.51 15.81; C147 2.78 10.95 17.41; O148 2.78 11.48 15.07; H149 1.42 8.80 16.63; H150 0.63 10.13 15.74; H151 1.59 8.91 14.88; H152 4.13 8.79 16.63; H153 4.92 10.13 15.75; H154 3.96 8.91 14.88; H155 2.78 10.14 18.14; H156 1.89 11.56 17.56; H157 3.66 11.56 17.56"}, "notes_on_the_binding": ["In optB88-vdW the atoms' moments differ much from r²SCAN+rVV10's in the surface alone.", "In rev-vdW-DF2 the atoms' moments differ much from r²SCAN+rVV10's in the surface alone.", "In RPBE the atoms' moments differ much from r²SCAN+rVV10's in the surface alone."], "reactions": [{"sort": "scission of one of its C–H bonds", "equation": "Hf(OtBu)₄ → C₁₆H₃₅HfO₄* + H*, by C–H scission", "reacting_bonds": {"where_the_path's_search_began": "at a C bonded to one C and three H, over one Pt atom", "bonds_to_break": ["C118–H126"], "pairs_that_the_search_drew_together": ["H126–Pt99", "C118–Pt99"]}, "outcome": "One saddle was found on the path.", "doubts": ["Some of these results are doubtful; see the notes after them."], "values": [{"quantity": "barrier, from the bound molecule to the highest saddle", "eV": {"r²SCAN+rVV10": 0.67, "optB88-vdW": 0.83, "rev-vdW-DF2": 0.72, "RPBE": 0.85}, "agreement": "The slab's 3 methods with dispersion span 0.16 eV, or 24% of r²SCAN+rVV10's value."}, {"quantity": "energy of the highest saddle, from the reactants apart", "eV": {"r²SCAN+rVV10": -2.12, "optB88-vdW": -1.47, "rev-vdW-DF2": -1.22, "RPBE": 3.09}, "agreement": "The slab's 3 methods with dispersion agree on the sign, and span 0.90 eV, or 42% of r²SCAN+rVV10's value. RPBE, without dispersion, has the opposite sign to r²SCAN+rVV10."}, {"quantity": "reaction energy with all the products on the surface, from the reactants apart", "eV": {"r²SCAN+rVV10": -2.94, "optB88-vdW": -2.23, "rev-vdW-DF2": -1.96, "RPBE": 2.37}, "agreement": "The slab's 3 methods with dispersion agree on the sign, and span 0.98 eV, or 33% of r²SCAN+rVV10's value. RPBE, without dispersion, has the opposite sign to r²SCAN+rVV10."}], "notes": ["In optB88-vdW the atoms' moments differ much from r²SCAN+rVV10's in the surface before the step.", "In rev-vdW-DF2 the atoms' moments differ much from r²SCAN+rVV10's in the surface before the step.", "In RPBE the atoms' moments differ much from r²SCAN+rVV10's in the surface before the step."], "states": [{"state": "the path's start", "is": "a minimum", "energy_eV": -2.79, "lengths_Å": {"C118–H126": 1.11, "H126–Pt99": 2.14, "C118–Pt99": 3.15}, "bonded_neighbours_Å": {"Pt99": "9 Pt at 2.75 to 2.82", "C118": "H125 1.09, H124 1.09, H126 1.11, C117 1.52", "H126": "C118 1.11"}, "bader_charges_e": {"Pt99": -0.05, "C118": 0.01, "H126": 0.0, "sum over the atoms from the gas": 0.33}, "work_function_eV": 4.54, "dipole_e_Å": 1.18, "other_bonds_since_the_reactants": "Pt89–Hf101, Pt89–O148, Pt93–Hf101, Pt94–Hf101, Pt97–Hf101 and Pt97–O120 formed"}, {"state": "the saddle", "is": "a saddle", "energy_eV": -2.12, "lengths_Å": {"C118–H126": 1.53, "H126–Pt99": 1.6, "C118–Pt99": 2.23}, "imaginary_wavenumber_per_cm": 884, "bonded_neighbours_Å": {"Pt99": "H126 1.60, C118 2.23, 9 Pt at 2.79 to 2.90", "C118": "H125 1.09, H124 1.10, C117 1.53, Pt99 2.23", "H126": "Pt99 1.60"}, "bader_charges_e": {"Pt99": 0.02, "C118": -0.11, "H126": 0.1, "sum over the atoms from the gas": 0.43}, "work_function_eV": 4.46, "dipole_e_Å": 1.25, "other_bonds_since_the_reactants": "Pt89–Hf101, Pt89–O148, Pt93–Hf101, Pt94–Hf101, Pt97–Hf101 and Pt97–O120 formed"}, {"state": "the path's end", "is": "a minimum", "energy_eV": -2.94, "lengths_Å": {"C118–H126": 2.68, "H126–Pt99": 1.9, "C118–Pt99": 2.08}, "bonded_neighbours_Å": {"Pt99": "H126 1.90, C118 2.08, 9 Pt at 2.73 to 2.97", "C118": "H124 1.09, H125 1.09, C117 1.53, Pt99 2.08", "H126": "Pt100 1.81, Pt82 1.81, Pt99 1.90"}, "bader_charges_e": {"Pt99": 0.11, "C118": -0.06, "H126": -0.07, "sum over the atoms from the gas": 0.22}, "work_function_eV": 4.55, "dipole_e_Å": 1.17, "other_bonds_since_the_reactants": "Pt82–H126, Pt89–Hf101, Pt89–O148, Pt93–Hf101, Pt94–Hf101, Pt97–Hf101, Pt97–O120 and Pt100–H126 formed"}], "vibrations_at_its_top": {"method": "r²SCAN+rVV10, harmonic, with imaginary wavenumbers written as negative", "moving_atoms": "C16H36HfO4Pt", "zero_point_energy_less_the_reactants_eV": -0.2, "wavenumbers_per_cm": [3166, 3143, 3135, 3131, 3128, 3120, 3117, 3107, 3107, 3104, 3101, 3100, 3098, 3098, 3095, 3077, 3074, 3071, 3067, 3064, 3058, 3057, 3052, 3040, 3029, 3022, 3018, 3017, 2994, 2987, 2972, 2966, 2819, 2818, 2807, 2083, 1499, 1498, 1496, 1489, 1483, 1481, 1480, 1478, 1476, 1470, 1468, 1464, 1461, 1460, 1454, 1448, 1446, 1445, 1436, 1432, 1419, 1414, 1409, 1400, 1398, 1388, 1383, 1373, 1373, 1365, 1363, 1358, 1355, 1347, 1247, 1245, 1243, 1241, 1239, 1235, 1230, 1209, 1193, 1185, 1179, 1156, 1117, 1071, 1037, 1037, 1037, 1035, 1034, 1022, 1014, 999, 990, 947, 946, 945, 934, 910, 909, 908, 907, 906, 904, 900, 888, 860, 794, 792, 787, 768, 760, 610, 554, 546, 526, 525, 479, 475, 469, 467, 466, 455, 451, 446, 402, 390, 371, 370, 365, 360, 356, 348, 305, 296, 283, 272, 269, 265, 261, 257, 255, 252, 245, 234, 217, 209, 199, 196, 181, 177, 165, 159, 154, 145, 141, 129, 122, 112, 101, 99, 95, 94, 92, 86, 82, 80, 68, 60, 55, 41, 36, 31, 15, -887]}, "positions_Å": {"the saddle": "Pt89 -11.08 16.02 12.97; Pt97 -6.96 13.67 12.89; Pt99 -5.58 11.25 12.97; Hf101 -8.95 14.67 15.29; C102 -7.18 16.83 18.44; C103 -7.35 17.07 16.94; C104 -5.99 17.15 16.25; C105 -8.13 18.35 16.68; O106 -8.07 15.97 16.40; H107 -6.65 17.66 18.90; H108 -8.15 16.73 18.92; H109 -6.61 15.91 18.61; H110 -5.41 16.25 16.42; H111 -5.42 18.01 16.62; H112 -6.13 17.28 15.17; H113 -8.34 18.45 15.61; H114 -7.55 19.22 16.99; H115 -9.07 18.36 17.23; C116 -6.67 12.66 17.16; C117 -6.13 12.81 15.73; C118 -5.99 11.40 15.16; C119 -4.79 13.53 15.82; O120 -7.09 13.58 14.99; H121 -7.58 12.07 17.17; H122 -5.92 12.19 17.80; H123 -6.90 13.65 17.56; H124 -5.39 10.79 15.83; H125 -6.96 10.91 15.07; H126 -4.73 11.24 14.32; H127 -4.48 13.93 14.84; H128 -4.85 14.38 16.51; H129 -4.01 12.85 16.17; C130 -9.90 10.88 16.25; C131 -10.45 12.16 16.87; C132 -11.92 12.31 16.51; C133 -10.27 12.13 18.39; O134 -9.73 13.28 16.36; H135 -10.49 10.02 16.56; H136 -9.96 10.95 15.15; H137 -8.86 10.70 16.52; H138 -12.03 12.46 15.43; H139 -12.37 13.15 17.03; H140 -12.47 11.40 16.78; H141 -10.82 11.29 18.82; H142 -9.22 12.03 18.66; H143 -10.65 13.06 18.83; C144 -11.18 16.03 17.44; C145 -11.70 16.38 16.04; C146 -11.74 17.90 15.89; C147 -13.09 15.80 15.87; O148 -10.78 15.80 15.08; H149 -11.85 16.45 18.19; H150 -11.14 14.95 17.57; H151 -10.18 16.44 17.59; H152 -12.27 18.18 14.96; H153 -10.74 18.32 15.84; H154 -12.29 18.35 16.71; H155 -13.56 16.18 14.94; H156 -13.75 16.10 16.69; H157 -13.06 14.71 15.80", "the path's end": "Pt82 -2.72 11.25 12.84; Pt89 -11.09 16.03 12.96; Pt97 -6.96 13.66 12.89; Pt99 -5.64 11.27 13.05; Pt100 -4.16 8.79 12.83; Hf101 -8.98 14.70 15.30; C102 -7.17 16.81 18.44; C103 -7.35 17.06 16.95; C104 -6.00 17.10 16.25; C105 -8.08 18.38 16.70; O106 -8.12 16.00 16.41; H107 -6.61 17.62 18.91; H108 -8.14 16.74 18.94; H109 -6.63 15.88 18.61; H110 -5.47 16.15 16.36; H111 -5.37 17.90 16.64; H112 -6.14 17.28 15.17; H113 -8.29 18.49 15.64; H114 -7.47 19.22 17.02; H115 -9.02 18.41 17.26; C116 -6.70 12.65 17.13; C117 -6.17 12.81 15.70; C118 -6.11 11.42 15.07; C119 -4.80 13.47 15.79; O120 -7.11 13.64 14.98; H121 -7.65 12.13 17.14; H122 -5.98 12.10 17.73; H123 -6.85 13.64 17.57; H124 -5.38 10.80 15.60; H125 -7.09 10.94 15.16; H126 -4.07 10.39 13.67; H127 -4.49 13.90 14.82; H128 -4.81 14.29 16.51; H129 -4.04 12.74 16.09; C130 -9.99 10.91 16.25; C131 -10.51 12.20 16.87; C132 -11.98 12.38 16.51; C133 -10.33 12.18 18.39; O134 -9.77 13.30 16.35; H135 -10.59 10.05 16.58; H136 -10.06 10.96 15.16; H137 -8.95 10.71 16.51; H138 -12.08 12.52 15.43; H139 -12.41 13.23 17.03; H140 -12.55 11.49 16.79; H141 -10.90 11.36 18.83; H142 -9.28 12.05 18.65; H143 -10.68 13.12 18.83; C144 -11.20 16.07 17.43; C145 -11.72 16.43 16.04; C146 -11.72 17.94 15.88; C147 -13.12 15.87 15.86; O148 -10.80 15.83 15.08; H149 -11.88 16.49 18.18; H150 -11.17 14.99 17.56; H151 -10.20 16.47 17.59; H152 -12.24 18.24 14.95; H153 -10.71 18.34 15.83; H154 -12.26 18.41 16.70; H155 -13.57 16.26 14.92; H156 -13.77 16.19 16.67; H157 -13.11 14.78 15.80"}, "notes_on_the_results": {"doubts": ["The program warned of the electronic state or energy of the path's start (unconfirmed nonmagnetic state).", "The program warned of the electronic state or energy of the saddle (unconfirmed nonmagnetic state).", "The program warned of the electronic state or energy of the path's end (unconfirmed nonmagnetic state)."]}}, {"sort": "scission of its Hf–OtBu bond", "equation": "Hf(OtBu)₄ → Hf(OtBu)₃* + OtBu*", "reacting_bonds": {"where_the_path's_search_began": "with the molecule's Hf brought to a Pt atom bonded to nine Pt, and its O to a Pt atom bonded to nine Pt", "bonds_to_break": ["Hf101–O148"], "pairs_that_the_search_drew_together": ["Hf101–Pt88", "O148–Pt92"]}, "outcome": "One saddle was found on the path.", "doubts": ["Some of these results are doubtful; see the notes after them."], "values": [{"quantity": "barrier, from the bound molecule to the highest saddle", "eV": {"r²SCAN+rVV10": 0.9, "optB88-vdW": 0.83, "rev-vdW-DF2": 0.82, "RPBE": 0.54}, "agreement": "The slab's 3 methods with dispersion span 0.08 eV, or 9% of r²SCAN+rVV10's value."}, {"quantity": "energy of the highest saddle, from the reactants apart", "eV": {"r²SCAN+rVV10": -1.89, "optB88-vdW": -1.47, "rev-vdW-DF2": -1.12, "RPBE": 2.78}, "agreement": "The slab's 3 methods with dispersion agree on the sign, and span 0.77 eV, or 41% of r²SCAN+rVV10's value. RPBE, without dispersion, has the opposite sign to r²SCAN+rVV10."}, {"quantity": "reaction energy with all the products on the surface, from the reactants apart", "eV": {"r²SCAN+rVV10": -2.73, "optB88-vdW": -2.24, "rev-vdW-DF2": -1.9, "RPBE": 1.8}, "agreement": "The slab's 3 methods with dispersion agree on the sign, and span 0.83 eV, or 30% of r²SCAN+rVV10's value. RPBE, without dispersion, has the opposite sign to r²SCAN+rVV10."}], "notes": ["In optB88-vdW the atoms' moments differ much from r²SCAN+rVV10's in the surface before the step.", "In rev-vdW-DF2 the atoms' moments differ much from r²SCAN+rVV10's in the surface before the step.", "In RPBE the atoms' moments differ much from r²SCAN+rVV10's in the surface before the step."], "states": [{"state": "the saddle", "is": "a saddle", "energy_eV": -1.89, "lengths_Å": {"Hf101–O148": 3.69, "Hf101–Pt88": 2.79, "O148–Pt92": 2.04}, "imaginary_wavenumber_per_cm": 126, "bonded_neighbours_Å": {"Pt88": "9 Pt at 2.77 to 2.85, Hf101 2.79", "Pt92": "O148 2.04, 9 Pt at 2.75 to 2.98", "Hf101": "O106 1.91, O134 1.92, O120 1.97, Pt88 2.79, Pt93 2.84, Pt89 2.99", "O148": "C145 1.44, Pt92 2.04"}, "bader_charges_e": {"Pt88": -0.29, "Pt92": 0.22, "Hf101": 2.49, "O148": -0.96, "sum over the atoms from the gas": 0.35}, "work_function_eV": 4.54, "dipole_e_Å": 1.18, "other_bonds_since_the_reactants": "Pt89–Hf101 and Pt93–Hf101 formed"}, {"state": "the path's end", "is": "a minimum", "energy_eV": -2.73, "lengths_Å": {"Hf101–O148": 6.69, "Hf101–Pt88": 4.16, "O148–Pt92": 2.17}, "bonded_neighbours_Å": {"Pt88": "9 Pt at 2.76 to 2.82", "Pt92": "O148 2.17, 9 Pt at 2.65 to 3.04", "Hf101": "O134 1.91, O120 1.91, O106 1.93, Pt85 2.82, Pt89 2.92, Pt84 2.96", "O148": "C145 1.47, Pt91 2.16, Pt92 2.17, Pt87 2.18"}, "bader_charges_e": {"Pt88": -0.07, "Pt92": 0.12, "Hf101": 2.48, "O148": -0.96, "sum over the atoms from the gas": 0.31}, "work_function_eV": 4.56, "dipole_e_Å": 1.15, "other_bonds_since_the_reactants": "Pt84–Hf101, Pt85–Hf101, Pt87–O148, Pt89–Hf101 and Pt91–O148 formed"}], "notes_on_the_results": {"doubts": ["At the saddle none of the step's own bonds is clearly forming or breaking: each is either well beyond a bond's length or little changed by the unstable mode, in which O148 moves most. So it's either a very loose saddle or that of another motion on the way, such as a group's turning. Values that rest on it are this path's, and a better path may lie lower.", "The program warned of the electronic state or energy of the path's start (unconfirmed nonmagnetic state).", "The program warned of the electronic state or energy of the saddle (unconfirmed nonmagnetic state).", "The program warned of the electronic state or energy of the path's end (unconfirmed nonmagnetic state)."]}}], "rates": {"about": "Rates are by transition-state theory, from each named method's energies on r²SCAN+rVV10's structures, with a value for each temperature. The spread is the range of the methods' logarithms. rev-vdW-DF2 and optB88-vdW are close kin, so their agreement shows little. Gases are ideal, with their translation, rigid rotation, symmetry number and spin. Calculated vibrations are r²SCAN+rVV10's harmonic ones, of the whole molecule and of the surface's light atoms that it engages. A small imaginary one counts as real, and any under 50 cm⁻¹ is raised to that. Estimated vibrations come from a rule of ours, which turns a gas's rigid motions into soft vibrations and is fitted to calculated ones, so their prefactors are only typical ones. On 919 calculated states, most of them outside that fit, it misses the free energy's thermal part by 12% on average (about 13-fold in a rate at 280 °C), and by far more with bulky ligands, so it's shifted to match a like calculated state where there is one. Every site is taken to cover 0.2 nm², to match the calculated one, to ignore its neighbours and to trap each molecule that strikes it while it's empty. Desorption follows from that by detailed balance. “At once” marks a constant over kT/h, about 10¹³ s⁻¹, where this theory fails and no spread is given. A reaction's rate is how fast an unreacted site is converted for good, if that were its only reaction. A product can fall back until its by-product leaves, or until a further step uses it up, which is assumed to take a second. Only the time that a site spends unreacted is counted, so a rate can exceed that step's. An H atom that splits off an arriving molecule on a metal is assumed not to return. The rate includes the wait for a molecule, so it can't exceed the collisions, and methods that all reach that limit may still differ on the barrier. Tunnelling, other conformers and a weakly bound molecule's free gliding are left out, so the spread isn't the whole error. These are single steps on an ideal face, and not rates of growth.", "celsius": [150, 250, 350, 450], "gas_pressure_Pa": 10, "log10_collisions_with_a_site_per_second": [4.1, 4.0, 4.0, 4.0], "the_whole_molecule": {"vibrations": "calculated", "entropy_of_adsorption_J_per_mol_K_at_250_C_and_1_bar": -277, "desorption": {"log10_prefactor_per_second_at_250_C": 22.3, "arrhenius_activation_energy_eV_at_250_C": {"r²SCAN+rVV10": 2.82, "rev-vdW-DF2": 1.97, "optB88-vdW": 2.33}, "log10_rate_constant_per_second": {"r²SCAN+rVV10": [-11.3, -4.8, -0.5, 2.6], "rev-vdW-DF2": [-1.1, 3.4, 6.4, 8.5], "optB88-vdW": [-5.5, -0.2, 3.4, 6.0], "spread": [10.2, 8.2, 6.9, 5.9]}}, "log10_share_of_sites_taken_if_it_did_not_react": {"r²SCAN+rVV10": [0.0, 0.0, 0.0, 0.0], "rev-vdW-DF2": [0.0, -0.1, -2.4, -4.6], "optB88-vdW": [0.0, 0.0, -0.1, -2.0], "spread": [0.0, 0.1, 2.4, 4.6]}}, "reactions": [{"equation": "Hf(OtBu)₄ → C₁₆H₃₅HfO₄* + H*, by C–H scission", "note": "By r²SCAN+rVV10 at 150 °C its H could return within a second, so its rate holds only if that H is carried off.", "vibrations": "calculated", "over_its_transition_state_from_the_bound_molecule": {"log10_prefactor_per_second_at_250_C": 12.9, "arrhenius_activation_energy_eV_at_250_C": {"r²SCAN+rVV10": 0.57, "rev-vdW-DF2": 0.62, "optB88-vdW": 0.74}, "log10_rate_constant_per_second": {"r²SCAN+rVV10": [6.1, 7.4, 8.3, 8.9], "rev-vdW-DF2": [5.5, 6.9, 7.9, 8.6], "optB88-vdW": [4.1, 5.8, 6.9, 7.8], "spread": [2.0, 1.6, 1.4, 1.1]}}, "log10_reverse_rate_constant_per_second": {"r²SCAN+rVV10": [3.3, 5.3, 6.6, 7.6], "rev-vdW-DF2": [4.2, 6.0, 7.2, 8.1], "optB88-vdW": [4.0, 5.9, 7.1, 8.0], "spread": [0.9, 0.7, 0.6, 0.5]}, "log10_chance_that_a_colliding_molecule_reacts_before_it_leaves": {"r²SCAN+rVV10": [0.0, 0.0, 0.0, 0.0], "rev-vdW-DF2": [0.0, 0.0, 0.0, -0.3], "optB88-vdW": [0.0, 0.0, 0.0, 0.0], "spread": [0.0, 0.0, 0.0, 0.3]}, "log10_rate_per_site_per_second_if_it_were_the_only_reaction": {"r²SCAN+rVV10": [4.1, 4.0, 4.0, 4.0], "rev-vdW-DF2": [4.1, 4.0, 4.0, 3.7], "optB88-vdW": [3.8, 4.0, 4.0, 3.9], "spread": [0.3, 0.0, 0.0, 0.3]}}, {"equation": "Hf(OtBu)₄ → Hf(OtBu)₃* + OtBu*", "note": "By r²SCAN+rVV10 at 150 °C its product mostly falls back, so its rate rests on the assumed further step, and would be higher if that is quicker, as when its parts move apart on the metal or one of them desorbs.", "vibrations": "calculated and estimated", "over_its_transition_state_from_the_bound_molecule": {"log10_prefactor_per_second_at_250_C": 13.9, "log10_rate_constant_per_second": {"r²SCAN+rVV10": [3.2, 5.2, 6.6, 7.6], "rev-vdW-DF2": [4.2, 6.0, 7.3, 8.2], "optB88-vdW": [4.0, 5.9, 7.2, 8.1], "spread": [1.0, 0.8, 0.7, 0.6]}}, "log10_rate_per_site_per_second_if_it_were_the_only_reaction": {"r²SCAN+rVV10": [-0.2, -0.3, -0.4, -0.4], "rev-vdW-DF2": [0.0, -0.2, -2.6, -4.8], "optB88-vdW": [-0.3, -0.4, -0.5, -2.5], "spread": [0.3, 0.2, 2.2, 4.4]}}]}, "notes_on_the_results": {"doubts": ["The program warned of the electronic state or energy of the bound molecule (unconfirmed nonmagnetic state)."]}, "run_times": ["placing of the adsorbate's starts, by geometry alone: 16 s on 4 vCPUs (Intel Xeon).", "relaxations with a learned potential, and not DFT, 2 runs (157 atoms): 2 to 59 s each on one shared H100.", "anneals by molecular dynamics, and relaxations with a learned potential, and not DFT, 3 runs (157 atoms): 36 to 79 s each on one shared H100.", "search for poses with the learned potential PET-MAD-S 1.6.0 and D3 (157 atoms): 2,049 s on 16 vCPUs (AMD EPYC).", "r²SCAN+rVV10 relaxation, with the learned potential PET-MAD choosing the steps, 9 runs (100 to 157 atoms): 168 to 3,219 s each on 32 vCPUs (AMD EPYC, Intel Xeon).", "r²SCAN+rVV10 single point, with a search for lower electronic states, 10 runs (100 to 157 atoms): 2,537 to 9,122 s each on 32 vCPUs (AMD EPYC, Intel Xeon).", "r²SCAN+rVV10 relaxation of a molecule in the DFT code, with the learned potential PET-MAD choosing the steps (57 atoms): 394 s on 16 vCPUs (Intel Xeon).", "r²SCAN+rVV10 single point of a molecule in the DFT code, with a search for lower electronic states (57 atoms): 93 s on 16 vCPUs (AMD EPYC).", "search for the step's paths with the learned potential PET-MAD and D3(BJ), 2 runs (157 atoms): 1,804 to 8,136 s each on 32 vCPUs (AMD EPYC, Intel Xeon).", "r²SCAN+rVV10 search for saddles and their ends in the DFT code, with the learned potential PET-MAD choosing the steps, 2 runs (157 atoms): 4,187 to 4,846 s each on 32 vCPUs (AMD EPYC).", "rev-vdW-DF2 single point of a molecule in the DFT code, with a search for lower electronic states (57 atoms): 108 s on 16 vCPUs (Intel Xeon).", "optB88-vdW single point of a molecule in the DFT code, with a search for lower electronic states (57 atoms): 62 s on 16 vCPUs (Intel Xeon).", "RPBE single point of a molecule in the DFT code, with a search for lower electronic states (57 atoms): 76 s on 16 vCPUs (Intel Xeon).", "rev-vdW-DF2 single point, with a search for lower electronic states (100 atoms): 791 s on 60 vCPUs (Intel Xeon).", "optB88-vdW single point, with a search for lower electronic states (100 atoms): 512 s on 60 vCPUs (Intel Xeon).", "RPBE single point, with a search for lower electronic states (100 atoms): 913 s on 60 vCPUs (Intel Xeon).", "rev-vdW-DF2 single points on 3 structures in the DFT code, with a search for lower electronic states, 2 runs (157 atoms): 1,866 to 4,129 s each on 32 vCPUs (AMD EPYC, Intel Xeon).", "optB88-vdW single points on 3 structures in the DFT code, with a search for lower electronic states, 2 runs (157 atoms): 2,083 to 4,377 s each on 32 vCPUs (AMD EPYC, Intel Xeon).", "RPBE single points on 3 structures in the DFT code, with a search for lower electronic states, 2 runs (157 atoms): 2,660 to 4,309 s each on 32 vCPUs (Intel Xeon).", "r²SCAN+rVV10 force constants by finite differences in the DFT code, 49 runs (100 to 157 atoms): 592 to 9,026 s each on 32 vCPUs (AMD EPYC, Intel Xeon).", "r²SCAN+rVV10 force constants by finite differences in the DFT code, 2 runs (57 atoms): 1,940 to 5,880 s each on 16 vCPUs (AMD EPYC, Intel Xeon).", "rev-vdW-DF2 single point, with a search for lower electronic states (157 atoms): 656 s on 32 vCPUs (AMD EPYC).", "optB88-vdW single point, with a search for lower electronic states (157 atoms): 2,005 s on 32 vCPUs (Intel Xeon).", "RPBE single point, with a search for lower electronic states (157 atoms): 713 s on 32 vCPUs (AMD EPYC)."]}